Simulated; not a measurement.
{"formula": "Ti2SnC", "space_group": "P6_3/mmc", "property": "the elastic constants, and the bulk, shear and Young's moduli", "method": {"name": "small strains, starting from the crystal as relaxed in PBE", "program": "our DFT code", "run_in": "PBE", "as_run": ["Our DFT code strained the relaxed crystal, in PBE."], "in_general": "The cell is strained slightly along each independent direction, its atoms are relaxed, and the elastic constants are read from the stresses, in the ground state's own method and magnetic order. The moduli are Hill's means for a dense polycrystal at 0 K. They say how a perfect crystal gives at first, and nothing of when it yields or breaks. Our DFT code, VASP or ABINIT gives the forces and stresses, and our own scripts fit the constants to them. Outside our DFT code they also relax the atoms, and they correct VASP's stress for its cutoff."}, "notes": ["Our DFT code strained the relaxed crystal, in PBE."], "structure": {"cell": {"a": 3.174, "c": 13.806}, "sites": [["Ti", "4f", "1/3", "2/3", 0.5804], ["Sn", "2c", "1/3", "2/3", 0.25], ["C", "2a", 0, 0, 0]], "relaxed_in": "PBE", "starting_structure": "a calculated one from the Materials Project"}, "values": {"bulk_modulus_in_GPa": 135, "shear_modulus_in_GPa": 92, "Young's_modulus_in_GPa": 226}, "notes_on_the_results": {"notes": ["Elastic constants in GPa (atoms relaxed under strains of about 2%, x along a and y in the plane of a and b): C₁₁ = 261, C₁₂ = 82.0, C₁₃ = 69.8, C₃₃ = 255, C₄₄ = 93.5.", "A polycrystal, by Hill's mean: bulk modulus 135 GPa, shear modulus 92.2 GPa, Young's modulus 226 GPa, Poisson's ratio 0.22."]}, "run_times": {"this_calculation": ["Our DFT code, PBE relaxation in a fixed cell for the elastic constants, 4 runs (8 atoms, 2,205 k-points): from 8 s (3 steps) to 76 s (5 steps) on 16 vCPUs, summing to 2.4 min."]}}